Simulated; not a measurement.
{"formula": "KTlGeTe3", "space_group": "P-1", "property": "electric field gradients and quadrupole couplings", "method": {"name": "r²SCAN+rVV10", "program": "dft", "known_error": "In our tests on 74 crystals, 83 quadrupole couplings of various elements lay typically 10% from the measured ones, and within 25% four times in five, though small ones can be far off."}, "notes": ["The gradients are for atoms at rest. Vzz is the tensor's principal value of largest size. A coupling is the size of eQVzz/h, for the isotope's tabulated quadrupole moment Q (Stone, IAEA, INDC(NDS)-0833, 2021). A site's number counts its element's sites in the structure's order.", "Spin–orbit coupling is left out, which can move the gradients at and beside Tl and Te. In our tests it moved some heavy elements' by next to nothing, and Bi's in Bi₂Se₃ by over half.", "We haven't compared a gradient at Tl with measurement, so the known error doesn't cover it.", "The remaining notes are on the crystal's structure and ground state.", "Without spin–orbit coupling, a narrow gap in r²SCAN+rVV10 of a compound of Sb, Te, Hg or Tl can be too wide as well as too narrow."], "caution": "Some of these results are doubtful; see the notes after them.", "values": {"sites": {"K": {"Vzz_1e21_V_per_m2": -1.38, "asymmetry": 0.89, "Vzz_axis": "at 53° to its shortest bond (to Te)", "isotope": "39K", "quadrupole_coupling_size_MHz": 2.02, "highest_NQR_line_MHz": 1.14}, "Tl": {"Vzz_1e21_V_per_m2": -7.69, "asymmetry": 0.37}, "Ge": {"Vzz_1e21_V_per_m2": 5.25, "asymmetry": 0.74, "isotope": "73Ge", "quadrupole_coupling_size_MHz": 24.9, "highest_NQR_line_MHz": 3.96}, "Te1": {"Vzz_1e21_V_per_m2": 50.9, "asymmetry": 0.14}, "Te2": {"Vzz_1e21_V_per_m2": -56.1, "asymmetry": 0.42}, "Te3": {"Vzz_1e21_V_per_m2": 57.9, "asymmetry": 0.26}}}, "structure": {"cell": {"a": 6.978, "b": 7.206, "c": 9.177, "alpha": 76.44, "beta": 77.36, "gamma": 73.43}, "sites": [["K", "2i", 0.1601, 0.4977, 0.1828], ["Tl", "2i", 0.3299, 0.787, 0.4302], ["Ge", "2i", 0.1474, 0.9496, 0.8183], ["Te", "2i", 0.1875, 0.1989, 0.5709], ["Te", "2i", 0.2403, 1.0261, 0.0614], ["Te", "2i", 0.3223, 0.5956, 0.7864]], "relaxed_in": "r²SCAN+rVV10", "starting_structure": "a calculated one from the Open Quantum Materials Database"}, "ground_state": {"method": "r²SCAN+rVV10", "program": "dft", "energy_above_hull_meV_per_atom": 23, "magnetic_order": "none"}, "notes_on_the_results": {"notes": ["Where the asymmetry is near 1, Vzz's sign and axis say little."]}, "run_times": {"this_property": ["r²SCAN+rVV10 single point with electric field gradients (12 atoms, 100 k-points): 23 s on 16 vCPUs (Intel Xeon)."]}}